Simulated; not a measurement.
{"formula": "CeBr3", "space_group": "P6_3/m", "property": "electronic permittivity and Born charges", "method": {"name": "HSE06 perturbation theory, with the ions held, on the structure from r²SCAN+U (U = 1 eV on Ce), in its magnetic order and averaged over that order's domains", "program": "dft", "known_error": "In our tests of HSE06 on 15 magnetic insulators, beside four in which it gave no value or didn't finish, the electronic permittivity was typically 6% from the measured one, and no crystal's mean error was much over 10%, except in two compounds of Eu, whose values were 20 and 51% too high."}, "notes": ["The indices and the reflectance, at normal incidence, hold well below the gap and above the vibrations, and the polarisability is by Clausius and Mossotti's relation. A single permittivity is a mean over directions, and the single index and the reflectance follow from the mean electronic permittivity. The principal indices are listed lowest first, and the birefringence is their spread.", "Tensors have x along a and y in the plane of a and b, and a Born tensor is that of the atom at its site's listed position, with a row for each direction of the field.", "The structure's stability wasn't tested in HSE06.", "The remaining notes are on the crystal's structure and ground state.", "In our tests on UO₂, CeO₂ and CeF₃, the gap in r²SCAN+U was about 1 to 3 eV too narrow (against the measured gaps in Chen and Kaltsoyannis, J. Phys. Chem. C 126, 11426, 2022; Lukens et al., Chemical Science, 2023; and Itoh et al., Journal of Luminescence, 2009).", "r²SCAN+U can choose the wrong magnetic order, or give one to a crystal that really has none."], "caution": "Some of these results are doubtful; see the notes after them.", "structure": {"cell": {"a": 8.084, "c": 4.43}, "sites": [["Ce", "2c", "1/3", "2/3", 0.25], ["Br", "6h", 0.389, 0.0885, 0.25]], "relaxed_in": "r²SCAN+U (U = 1 eV on Ce)", "starting_structure": "a calculated one from the Materials Project"}, "values": {"electronic_permittivity": 4.08, "refractive_index": 2.02, "principal_refractive_indices": [1.983, 1.983, 2.092], "birefringence": 0.11, "reflectance_below_the_gap": 0.114, "electronic_polarisability_Å3_per_formula_unit": 15.2, "electronic_permittivity_tensor": [[3.93, 0, 0], [0, 3.93, 0], [0, 0, 4.38]], "born_charges_e": [{"site": "Ce", "mean": 4.01, "tensor": [[3.67, -0.06, 0], [0.06, 3.67, 0], [0, 0, 4.71]]}, {"site": "Br", "mean": -1.34, "tensor": [[-0.67, -0.02, 0], [-0.06, -1.77, 0], [0, 0, -1.57]]}]}, "measured": ["Measured: refractive index 1.9 (at 370 nm, at emission peak wavelength).", "Measured: refractive index 1.9 (single crystal, at 371 nm).", "Measured: refractive index 2.09 (at 380 nm)."], "ground_state": {"method": "r²SCAN+U", "program": "dft", "energy_above_hull_meV_per_atom": 0, "magnetic_order": "ferromagnetic", "kind_of_order_is_decided_in_this_method": false}, "notes_on_the_results": {"notes": ["The field's k-mesh was a little too coarse. So HSE06's response is corrected by half of the change that PBEsol+U shows from that mesh to a converged one, since HSE06's electronic permittivity changed by about that share in our tests. Uncorrected, the mean electronic permittivity is 4.08.", "The remaining notes are on the crystal's structure and ground state.", "The magnetic order is undecided, since the lowest states are too close to rank with confidence.", "The gap depends on the order: in r²SCAN+U and on the same k-points, another state, with opposed spins and no net moment, has a gap that is 0.09 eV wider."]}, "run_times": {"this_property": ["HSE06 single point (8 atoms, 36 k-points, spin-polarised): 2.2 min on 16 vCPUs (AMD EPYC).", "HSE06 DFPT permittivity and Born charges with their ground state (8 atoms, 36 k-points, spin-polarised): 2.2 h on 32 vCPUs (AMD EPYC).", "PBEsol+U single point, 5 runs (8 atoms, spin-polarised): from 15 s (45 k-points, light settings) to 68 s (45 k-points) on 4 vCPUs (AMD EPYC), summing to 3.1 min.", "PBEsol+U search for the lowest filling of the orbitals, 2 runs (8 atoms, 16 k-points, spin-polarised, light settings): 9 to 32 s each on 4 vCPUs (AMD EPYC).", "PBEsol+U single point with band energies, 2 runs (8 atoms, 225 k-points, spin-polarised): 57 s (bands at 24 k-points) and 81 s (bands at 58 k-points) on 4 vCPUs (AMD EPYC).", "PBEsol+U DFPT permittivity and Born charges with their ground state (8 atoms, 36 k-points, spin-polarised): 2.2 min on 4 vCPUs (AMD EPYC).", "PBEsol+U DFPT permittivity and Born charges with their ground state (8 atoms, 45 k-points, 96-point k-mesh for the field's response in a reduced basis, 288-point k-mesh for the sum of the electric susceptibility, spin-polarised): 83 s on 16 vCPUs (AMD EPYC).", "Together these used 73 vCPU-hours."]}}